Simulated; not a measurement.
{"formula": "Co0.254Pt0.746", "space_group": "Fm-3m", "property": "random alloy", "of": {"alloy": "Co1-xPtx", "x": 0.746}, "method": {"name": "r²SCAN on a special quasirandom cell of 63 atoms, at 0 K and without the entropy of mixing", "program": "The DFT code, and icet 4.0 for the arrangement", "known_error": "In our tests on eight alloys of two metals, the mixing energy missed the measured or fitted one by 17 meV per atom on average, and by 48 in Cu–Au; but only one of those (Fe–V) had Cr, Fe or Co, and in other tests the formation energies of several compounds of these metals were 100 to 200 meV per atom off."}, "notes": ["The cell's spins were started in the ferromagnetic order that was found for Co. No other start was tried, so a lower state may exist, and a real alloy's spins may be disordered. The mixing energy is taken from each end member's own lowest state, which for Pt has no moments.", "In our tests on metals, r²SCAN made strong magnets' moments 14% too large on average, and gave moments to many that have no magnetic order, which can also shift a mixing energy.", "Spin–orbit coupling is left out, though it is strong on Pt, and can change or remove the moments, and with them the order and any gap.", "The distances are means over each shared site's 12 nearest atoms.", "The formation energy is relative to fcc Pt and ferromagnetic fcc Co (lower in r²SCAN than its usual form).", "r²SCAN puts the magnetic metals Cr, Fe and Co too low in energy beside many of their compounds, so one that has been made can seem unstable, most of all where that element is among its competing phases. In our tests, the formation energies of CoSb, Co₂P, Zr₂Co, HfCo₂, FeGe, FeSi and Cr₃Si lay about 0.1 to 0.2 eV per atom above measured ones, but those of Pt's alloys with Cr or Fe (CrPt₃, FePt, FePt₃ and Fe₃Pt) lay about as far below."], "values": {"mixing_energy_meV_per_atom": -87.0, "interaction_parameter_eV_per_shared_site": -0.459, "formation_energy_eV_per_atom": -0.087, "net_spin_moment_μB_per_atom": 0.78, "mean_sizes_of_spin_moments_in_atomic_spheres_μB": {"Pt": 0.33, "Co": 2.26}, "density_g_per_cm3": 18.44, "volume_Å3_per_atom": 14.45, "volume_above_vegards_law_percent": 2.8, "mean_nearest_neighbour_distances_Å": {"Co–Co": 2.69, "Co–Pt": 2.71, "Pt–Pt": 2.76}}, "structure": {"cell": {"a": 3.867}, "sites": [[{"Co": 0.254, "Pt": 0.746}, "4a", 0, 0, 0]], "relaxed_in": "r²SCAN", "starting_structure": "one between the relaxed Co and Pt, both begun in the structure of Co, which is a measured one from the Crystallography Open Database"}, "ground_state": {"method": "r²SCAN", "program": "dft", "energy_above_hull_meV_per_atom": 45}, "notes_on_the_results": {"notes": ["Among measured and predicted phases the hull is of Co2Pt7 (Fmmm) and CoPt2 (I4/mmm), and lies 132 meV per atom below the end members in this structure, from which the mixing energy is taken.", "The mixing energy takes the end members on the cell's own k-points, and would be −87.1 meV per atom with them on their usual meshes. In our tests on small cells of metals, the k-points left errors of up to 4 meV per atom in the mixing energy.", "The structure is the supercell's average, in Co's symmetry, and the atoms lie up to 0.14 Å from its sites. A learned potential took the relaxation's first steps, and DFT finished it."]}, "run_times": {"this_property": ["r²SCAN single point, 19 runs: from 1 s (1 atom, 15×15×15 k-mesh, light settings) to 45 s (1 atom, 7,560 k-points, spin-polarised) on 4 vCPUs, summing to 2.6 min.", "r²SCAN single point (63 atoms, 120 k-points, spin-polarised): 5.3 h on 32 vCPUs (AMD EPYC).", "r²SCAN relaxation, 7 runs: from 7 s (1 atom, 18×18×18 k-mesh, 5 steps) to 49 s (2 atoms, 4,000 k-points, spin-polarised, 8 steps) on 4 vCPUs, summing to 2.7 min.", "r²SCAN relaxation, 3 runs (spin-polarised): from 19 s (2 atoms, 10,976 k-points, 5 steps) to 3.2 h (63 atoms, 48 k-points, 4 steps) on 16 vCPUs (AMD EPYC), summing to 3.2 h.", "r²SCAN single point with band energies, 2 runs (1 atom): 2 s (14×14×14 k-mesh, bands at 376 k-points) and 11 s (27×27×27 k-mesh, bands at 515 k-points, spin-polarised) on 4 vCPUs.", "The learned potential PET-MAD, first guess at the structure, which DFT may not use (1 atom): 6 s on 4 vCPUs (AMD EPYC).", "The learned potential PET-OMat, relaxations of the shaken end members, with the choice of their supercell (63 atoms): 24 s on 4 vCPUs (AMD EPYC).", "icet and the learned potential PET-OMat, search for a special quasirandom structure, and its relaxation to start DFT from (63 atoms): 25 s on 4 vCPUs (AMD EPYC).", "r²SCAN relaxation, with its SCF unconverged, 2 runs (63 atoms, 48 k-points, spin-polarised): 1.9 to 3.1 h each on 16 vCPUs.", "r²SCAN relaxation, out of memory, 2 runs (63 atoms, 48 k-points, spin-polarised): 9 to 12 s each on 32 vCPUs (AMD EPYC).", "r²SCAN relaxation, unconverged (63 atoms, 48 k-points, spin-polarised, 6 steps): 5.9 h on 16 vCPUs (AMD EPYC).", "Together these used 397 vCPU-hours.", "Its runs, timed or not, include those on its pure end members."]}}